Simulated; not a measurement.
{"formula": "Mg3N2", "space_group": "Ia-3", "property": "barrier to an ion's migration", "of": {"ion": "Mg", "charge": 2, "mechanism": "vacancy", "path": "the easiest"}, "method": {"name": "HSE06 in a supercell, on paths from nudged elastic bands in the learned potential PET-MAD", "program": "The DFT code, with UPET 0.3.1 and ASE 3.30 for the paths", "known_error": "In our tests on 21 barriers of charged defects in insulators, nearly all of them vacancies, HSE06 missed the measured one by 0.16 eV on average and was too low in 17, where r²SCAN missed by 0.13 eV."}, "notes": ["The barrier is the least energy, above the lowest form of one isolated vacancy, at which the hops that were found join into an endless path. The energy to make the vacancy, its binding to other defects, and zero-point motion are left out.", "The supercell has 80 atoms and repeats every 9.9 Å, with the crystal's lattice held. The vacancy is made by removing Mg²⁺, against a uniform background charge, so no polaron goes with it. The lattice is r²SCAN's, and HSE06's own could give another barrier. The potential has no notion of charge, so its own energies may be those of another charge.", "The potential's own figures, the neighbours at the saddle and the size corrections come from structures that the learned potential PET-MAD relaxed and DFT didn't. The potential was trained on r²SCAN, and has no notion of charge.", "Each energy has its own size correction, for the strain between the defect and its periodic copies, which the potential finds in a cell of 320 atoms. By a sum over point charges, the charge's interaction with its copies makes the barrier too high by about 0.5 eV divided by the static permittivity, which wasn't calculated.", "HSE06 samples the supercell's whole zone with one special k-point.", "The search follows a limited number of forms and hops, and can miss a lower path.", "Fixed settings of the search for hops, unless a run says otherwise: BFGS relaxes the defect's forms to 0.015 eV/Å or for 150 steps, whichever comes first. Each hop is first relaxed halfway along, in up to 5 of the roomiest ways past the atoms in between. Only hops that may bear on a barrier, and a few more, get a band, by one of those ways. Another way gets one only if its middle lies below that band's top, so a lower way can be missed. A band starts with 5 to 9 images between its ends, and has springs of 1 eV/Å² and the improved tangent. FIRE moves it to 0.3 eV/Å or for 25 steps, and then, with its top image climbing and looser limits for the others, to 0.04 eV/Å or for 80 steps. A band that passes a resting place is split there. A top image that hasn't settled is then moved on its own, by BFGS. A hop is given up if its ends relax to other places, if over 0.12 eV/Å is left on its top image, or if an atom jumps over 2.2 Å between images. In a larger cell BFGS relaxes each form and saddle to 0.01 eV/Å or for 110 steps, with a saddle kept from moving along its band. Any band still running 120 minutes into the search is stopped, and so is any relaxation at 180 minutes.", "Fixed settings of DFT's correction of a hop: it takes up to 10 quasi-Newton steps, which start from the potential's force constants and move no atom over 0.2 Å. They end once the next is predicted to change the energy by under 0.02 eV, or 0.06 after the last that is allowed, and that change is added. A saddle whose first forces reach 0.15 eV/Å (rms) is also tested by a step off it, if any step is left. HSE06 takes its own such steps after the semilocal functional's, from that one's geometry and force constants wherever it has settled the cell.", "The remaining notes are on the crystal's structure and ground state.", "The gap in r²SCAN is typically 20 to 30% too narrow, by our tests."], "caution": "Some of these results are doubtful; see the notes after them.", "values": {"barrier_eV": 0.86, "path_crosses_the_crystal": "in all three directions", "hops_calculated_in_DFT": [{"between": "two Mg sites", "length_Å": 2.71, "saddle_above_the_lowest_form_eV": 0.86}], "neighbours_of_the_moving_ion": {"at_the_limiting_saddle": "2 N at 1.93 Å and 4 Mg at 2.70 to 2.98 Å", "nearest_other_atom_there": "N at 2.98 Å", "nearest_N_there_had_they_not_moved": "1.68 to 1.72 Å", "nearest_N_when_it_is_on_its_lattice_site": "4 at 2.08 to 2.17 Å"}, "size_correction_in_the_barrier_eV": 0.0, "by_the_learned_potential_alone": {"barrier_eV": 0.83, "energies_along_the_limiting_hop_without_size_correction_eV": [0.0, 0.21, 0.61, 0.84, 0.66, 0.25, 0.0], "limiting_hop_bows_by_Å": 0.2}}, "structure": {"cell": {"a": 9.932}, "sites": [["Mg", "48e", 0.0978, 0.139, 0.6323], ["N", "8a", 0, 0, 0], ["N", "24d", 0.2808, 0, 0.25]], "relaxed_in": "r²SCAN", "starting_structure": "a calculated one from the Materials Project"}, "ground_state": {"method": "r²SCAN", "program": "dft", "energy_above_hull_meV_per_atom": 0, "magnetic_order": "none"}, "notes_on_the_results": {"notes": ["For the vacancy and the saddle, DFT's energy is that of a structure which the potential relaxed and DFT didn't, since DFT's forces on it were already small. The path also needs 1 other kind of hop, with a lower saddle, which this calculation left to the potential.", "For comparison, r²SCAN by the DFT code puts the limiting saddle 0.87 eV above the same form of the vacancy, with the same correction for the cell's size, where HSE06 has 0.86. r²SCAN's forces were already small for the vacancy and the saddle, which it left as the potential had relaxed them.", "On the vacancy and the saddle as the potential had relaxed them, HSE06 found forces of 0.07 and 0.06 eV/Å (rms), for which the change from relaxing, under 0.02 eV, was only estimated.", "Of 7 candidate hops, the potential has a finished band for 3. With no correction for the cell's size, it has the limiting hop's top at 0.84 eV. The lowest hops that this calculation left to the potential are one of 2.94 Å, with its top at 0.70 eV; one of 2.75 Å, at 1.13 eV. Those with no finished band include one of 3.28 Å along ⟨110⟩, whose roughly relaxed middle lies at 1.43 eV.", "In the supercell the potential has 0.84 eV for the saddle that limits its own easiest path, and on the same structures, with no atom moved, a second potential, PET-OMat, has 0.87 eV."]}, "run_times": {"this_property": ["HSE06 single point, 3 runs: from 15 s (40 atoms, 2×2×2 k-mesh) to 54 s (79 atoms, 1 k-point, charged cell) on 16 vCPUs (AMD EPYC), summing to 1.9 min.", "r²SCAN single point, 3 runs: from 9 s (40 atoms, 2×2×2 k-mesh) to 20 s (79 atoms, 1 k-point, charged cell) on 4 vCPUs (AMD EPYC), summing to 48 s.", "The learned potential PET-MAD, relaxations and nudged elastic bands for a vacancy's hops, then single points of the smaller cell in PET-OMat (79 atoms, at least 3 paths, minima and saddles relaxed again with 319 atoms): 78 s on 16 vCPUs (Intel Xeon).", "The learned potential PET-MAD, finite-difference Hessian to precondition DFT's steps, 2 runs (79 atoms): 60 to 61 s each on 4 vCPUs (Intel Xeon).", "Together these used 62 vCPU-minutes."]}}